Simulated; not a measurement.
{"material": "amorphous Zr₅₈Si₂₃Ti₁₉ oxide", "nominal_atomic_percent": {"O": 66.67, "Si": 7.67, "Ti": 6.33, "Zr": 19.33}, "how_its_cells_were_made": "The learned potential PET-MAD-S 1.6 cooled 6 melts of about 100 atoms (starting temperature 3500 to 4400 K) at 77 to 97 K/ps, with its pressure corrected to DFT's, to 45% of their starting temperature, and then to 300 K in a few ps. VASP, in r²SCAN+rVV10 without spin, then relaxed each glass's atoms and volume at 0 K. Springs kept the hot anions from pairing. So fast a quench leaves more disorder than a real glass has, and the composition may really crystallise or unmix.", "cell": "Number 1 of 6. One cell's values scatter about the glass's.", "atoms_in_the_cell": {"O": 66, "Si": 8, "Ti": 6, "Zr": 19}, "structure": {"method": "A learned potential's quench, last relaxed in r²SCAN+rVV10 by our DFT code.", "cubic_cell_side_angstrom": 10.739, "positions_angstrom": {"O": [[6.59, 7.2, 0.7], [2.9, 7.27, 1.8], [4.51, 8.1, 4.13], [9.41, 2.44, 2.43], [2.71, 6.25, 4.17], [3.61, 2.38, 4.38], [4.29, 6.08, 6.18], [9.96, 9.73, 1.55], [9.35, 2.92, 5.2], [6.06, 6.22, 3.21], [0.84, 8.04, 3.45], [10.31, 9.56, 9.48], [5.56, 1.04, 9.39], [10.22, 1.97, 7.97], [6.95, 2.2, 3.48], [8.9, 7.62, 10.28], [4.59, 8.03, 10.37], [2.42, 10.52, 4.43], [0.78, 4.69, 4.98], [0.95, 5.54, 2.44], [1.94, 2.27, 9.09], [1.03, 4.05, 7.36], [7.96, 8.05, 4.3], [10.51, 1.39, 10.73], [6.43, 2.92, 6.86], [1.25, 1.52, 5.98], [1.52, 9.09, 0.28], [5.45, 9.47, 1.9], [2.32, 0.71, 1.14], [8.03, 4.89, 3.02], [5.55, 4.05, 4.7], [6.93, 5.88, 6.1], [4.73, 5.06, 1.38], [1.02, 9.75, 6.58], [2.97, 0.01, 8.99], [7.88, 5.32, 9.73], [7.94, 10.38, 3.4], [0.67, 6.76, 10.67], [9.81, 4.53, 1.18], [4.9, 2.14, 2.02], [6.79, 7.59, 8.67], [4.42, 0.81, 6.59], [7.13, 3.94, 0.83], [9.43, 7.26, 1.98], [3.82, 3.4, 6.85], [1.2, 2.83, 3.42], [8.0, 0.32, 8.52], [7.48, 1.02, 0.53], [10.45, 10.65, 4.43], [9.39, 5.79, 4.78], [10.67, 3.85, 9.75], [2.11, 8.09, 8.45], [3.03, 8.27, 6.05], [2.57, 3.58, 1.04], [0.79, 7.07, 6.45], [4.63, 3.42, 9.98], [7.82, 2.72, 9.3], [5.94, 9.21, 6.19], [5.38, 0.21, 4.13], [7.62, 0.92, 5.72], [8.71, 9.33, 6.56], [9.15, 6.97, 7.65], [5.91, 5.0, 8.32], [2.87, 5.48, 10.23], [6.89, 9.55, 10.12], [8.78, 4.42, 7.39]], "Si": [[6.18, 8.07, 10.09], [1.63, 8.3, 6.95], [1.09, 0.05, 5.32], [0.6, 2.98, 8.51], [1.79, 6.84, 2.96], [3.8, 4.36, 0.26], [3.7, 7.08, 5.12], [6.99, 0.44, 9.79]], "Ti": [[6.56, 3.91, 9.77], [10.36, 8.45, 0.3], [7.71, 5.92, 7.9], [7.43, 9.68, 5.39], [5.26, 4.59, 6.62], [7.59, 6.26, 4.44]], "Zr": [[6.1, 4.06, 2.7], [4.97, 7.55, 2.1], [0.97, 4.9, 0.43], [8.92, 1.38, 4.02], [8.41, 2.28, 7.2], [4.19, 9.97, 5.35], [9.13, 2.62, 0.36], [2.59, 7.62, 10.27], [1.37, 0.25, 10.22], [5.59, 2.04, 5.21], [3.9, 1.61, 8.44], [2.07, 3.22, 5.46], [10.4, 5.46, 6.53], [2.8, 2.03, 2.48], [6.22, 0.52, 2.24], [8.64, 8.93, 8.53], [9.7, 8.83, 3.25], [8.32, 6.02, 0.89], [10.17, 4.25, 3.47]]}}, "density": {"method": "The volume that VASP's r²SCAN+rVV10 gave after the learned potential's quench.", "known_error": "It was 4% from the measured density (root mean square) in 45 oxide glasses and dense films.", "g_per_cm3": 4.43}, "thermal_conductivity": {"method": "Calculated by the harmonic theory of Allen and Feldman, in r²SCAN+rVV10 without spin, by our plane-wave PAW DFT code. That relaxed the cell's atoms again at its volume, to 0.003 eV/Å, and found its force constants by perturbation theory, at 500 eV and Γ. They were interpolated to 4×4×4 wavevectors, with the long-ranged forces of the Born charges. A mode's diffusivity sums its couplings to the others by the heat flux, and we gave that sum's delta function a Gaussian's standard deviation of 1.2 meV, which is four spacings of the lower half of the modes. The modes have Bose–Einstein statistics, and the structure is frozen at every temperature. Anharmonicity, the long free paths of sound waves, any electrons' heat and a film's interfaces are left out.", "known_error": "It usually reads low, and it failed its check on films. For about 55 bulk oxide glasses at room temperature, it gave a median 0.8 of the measured value, and 0.65 to 1.1 for eight in ten. About a quarter of those were measured as diffusivities, which we multiplied by our own heat capacities. For 19 oxide and nitride films the median was 0.8 too, but that range was 0.5 to 1.6, and it predicted the changes between one laboratory's films no better than assuming none. In–Zn and In–Ga–Zn oxides read 0.45 to 0.75, and no oxide of Hf or Zr could be checked. Other temperatures are nearly unchecked, and the cold values can be much lower still, as Si₃N₄'s was at 100 K.", "at_300_k_w_per_m_k": 0.933, "along_x_y_and_z_at_300_k_w_per_m_k": [0.943, 0.953, 0.904], "by_temperature_w_per_m_k": {"100 K": 0.45, "150 K": 0.638, "200 K": 0.771, "250 K": 0.865, "300 K": 0.933, "400 K": 1.02, "500 K": 1.07, "600 K": 1.1}}, "dielectric_response": {"method": "Perturbation theory in r²SCAN+rVV10 by our DFT code, on a shifted 2×2×2 mesh, with the ions' part from the harmonic modes at Γ. One soft mode can dominate that part in a cell.", "known_error": "These weren't themselves checked against measurements. In 356 oxide cells both constants were a median 2% above those of a method in VASP, whose static constant erred by about 25% against measured oxides. That one was 1.6 to 1.8 times too high for five of nine films with much La or Zr, and only 0.4 to 0.6 of the four highest measured constants, those of Nb₂O₅, SrTa₂O₆, LaLuO₃ and a bismuth borate.", "electronic_dielectric_constant": 4.13, "static_dielectric_constant": 16.8, "mean_born_charges_e": {"O": -2.35, "Si": 3.74, "Ti": 4.63, "Zr": 5.11}}, "run_times": ["r²SCAN+rVV10 relaxation, perturbation theory with a field and Allen–Feldman sums in our DFT code (99 atoms): 522 s on 16 vCPUs (AMD EPYC)."]}